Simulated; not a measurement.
{"subject": "Diffusion of one Ag adatom on Ir(111) under 3% of biaxial compression", "series": ["Adatoms on Ir(111) under 3% of biaxial compression, in which the adatom changes", "Ag adatoms on Ir(111), under strain, in which the biaxial strain changes"], "substrate": "The cell has Ir₆₄ and one adatom, in 10.52 × 10.52 Å at 60°, and is 22.1 Å high. It was cut from the fcc crystal (a = 3.834 Å in r²SCAN+rVV10), with close-packed rows along x, and its lowest 32 atoms are held. The clean slab was relaxed in each semilocal method, also from one random shake, which found nothing lower by over 0.02 eV. No other reconstruction was tried, whatever the real face does.", "method": {"r²SCAN+rVV10": "Plane-wave PAW in the DFT code, with a cutoff of 570 eV (the middle of a smooth one), 3 × 3 k-points centred on Γ, Gaussian smearing of 0.15 eV extrapolated to zero, and a dipole correction. Sites and saddles were run without spin, unless a test of each found a lower magnetic state. Each site and saddle is converged to 0.03 eV/Å on DFT's own forces, and each saddle's DFT curvature along its path is negative or nearly zero, unless a doubt says otherwise. Forces had an SCF tolerance of 1e-6 eV an atom, which is looser than the default. Each energy had the default, and the program's search for lower electronic states.", "PBEsol": "Converged in the same way at its own lattice constant (-0.1%), with a cutoff of 420 eV. Its points began at r²SCAN+rVV10's, and it had no search of its own for other sites or paths.", "RPBE": "Converged in the same way at its own lattice constant (+1.4%), with a cutoff of 420 eV. Its points began at r²SCAN+rVV10's, and it had no search of its own for other sites or paths.", "search": "The learned potential PET-MAD-S v1.6.0 and then PET-OMAD-S v1.0.0, corrected to this case's 12 r²SCAN+rVV10 points, proposed the structures. From 6 unlike places it found 2 sites and traced 2 paths between sites, and 4 exchanges with one surface atom, of which DFT followed the lowest if it came within about 0.6 eV of the hops. Every energy here is DFT's, but which sites a saddle joins, and the stability of each point in other directions, rest on that corrected potential. An exchange that DFT didn't follow can still end far below the adatom's lowest site.", "left_out": "The energies have no zero-point or thermal part, and no spin–orbit coupling. The cell is neutral, and the surface has no defects but those named."}, "known_errors": ["No measurement on a strained, capped, alloyed or partly covered metal was compared. Against 87 measured barriers on flat faces, mostly of metals, r²SCAN+rVV10's median error is 26% (0.08 eV), more often too high than too low, which misses our mark of 20%. Between cases that share an adatom or a substrate and differ by over 0.1 eV, it has the right order in 169 of 186 pairs, with a mean error of 47% of the mean difference. The measurements have errors too, and those of different laboratories sometimes differ severalfold. On the 67 that all three have, the median errors are 25% in r²SCAN+rVV10, 26% in PBEsol and 19% in RPBE.", "Against 26 measured adsorption energies of metal atoms, nearly all on metals, r²SCAN+rVV10's median error is 26% (0.53 eV; always guessing the measured median gives 15%), and it binds too strongly in 21. That misses our mark of 10%.", "A harder search from other starts, begun on another potential, was made for 24 random cases of this sort. It changed none of 31 barriers by over 0.03 eV, and 2 more had a value in only one of the searches. Rearranged structures are only met by chance, and it met one over 0.1 eV below the usual search's lowest in 1 of those cases. In one its lowest site was 1.6 eV (20%) higher.", "In 15 random cases on flat metals, two more layers with a finer k-mesh and more vacuum changed barriers by a mean of 0.01 eV (2% of their mean size) and at most 0.03 eV, and adsorption energies by a mean of 0.04 eV (1% or less of their mean size) and at most 0.14 eV. In 1 case the larger cell gave no barrier. In one more the two cells' lowest sites were unlike structures, 2.8 eV apart.", "In 11 random cases on flat metals, a wider cell changed barriers by a mean of 0.01 eV (3% of their mean size) and at most 0.07 eV, and adsorption energies by a mean of 0.04 eV (1% of their mean size) and at most 0.11 eV. In one more the two cells' lowest sites were unlike structures, 1.1 eV apart."], "meanings": "An adsorption energy is from the clean slab and the free atom, and is negative where the atom binds. A barrier for hopping is the highest saddle on the lowest route that was found from the adatom's lowest site to a copy of it, less that site's energy. A structure counts as rearranged, and not as a site, if an atom of the slab has left its place, or if the adatom lies over 2 Å below where it would touch the slab from above (by covalent radii).", "energies_eV": {"barrier for hopping, in the easiest direction": {"r²SCAN+rVV10": 0.095, "PBEsol": 0.1, "RPBE": 0.073}, "adsorption energy": {"r²SCAN+rVV10": -2.886, "PBEsol": -2.762, "RPBE": -1.979}}, "agreement_between_methods": ["The barrier for hopping spans 0.027 eV among these 3 methods, or 30% of their mean size.", "The adsorption energy spans 0.907 eV among these 3 methods, or 36% of their mean size.", "They agree on the sign of each energy that more than one of them gives."], "rates_per_second": {"about": "At 25, 100, 250 and 400 °C, for crossing one copy of that saddle from the site that its barrier counts from, by transition-state theory with no tunnelling or recrossing. Every method takes r²SCAN+rVV10's prefactors, which treat the adatom alone, on a held slab, as a quantum harmonic oscillator. The prefactors haven't been checked against measurements, and an error of 0.1 eV in a barrier changes a rate 49-fold at 25 °C and 5.6-fold at 400 °C.", "hopping, in the easiest direction": {"prefactor": "1.3e12, 1.3e12, 1.3e12, 1.3e12 (from vibrations of 1.6, 1.7 and 4.4 THz at the site, and 2.1 and 4.4 THz across the saddle)", "note": "The barrier is under 3 kT from 25 °C in RPBE, and from 100 °C in r²SCAN+rVV10, and from 250 °C in PBEsol. The motion is then no longer by separate hops, and the rate is only a scale.", "r²SCAN+rVV10": "3.2e10, 6.7e10, 1.6e11, 2.5e11", "PBEsol": "2.6e10, 5.7e10, 1.4e11, 2.3e11", "RPBE": "7.5e10, 1.3e11, 2.5e11, 3.6e11", "fastest_over_slowest": "2.9, 2.3, 1.8, 1.6"}}, "routes_in_r²SCAN+rVV10": {"barrier for hopping, in the easiest direction": "Routes of this height span the whole plane. On the corrected potential one of them has 2 moves, of 1.5 and 1.5 Å, and advances by (-2.6, 0.0) Å."}, "sites_and_saddles_in_r²SCAN+rVV10": {"lowest site": {"place": "an fcc hollow (above no atom of the second layer)", "nearest_neighbours_A": "3 Ir at 2.73", "height_over_the_clean_slab's_outermost_atom_A": 2.26, "most_displaced_atom_of_the_slab": "Ir, by 0.02 Å", "adatom's_Bader_charge_e": 0.27, "adatom's_Hirshfeld_moment_muB": 0.0, "change_in_the_work_function_eV": -0.86, "atoms_around_the_adatom_A": "Ag 0.00 0.00 0.00; Ir 0.00 1.54 -2.25; Ir -1.33 -0.77 -2.25; Ir 1.33 -0.77 -2.25; Ir 2.64 1.52 -2.25; Ir -2.64 1.52 -2.25; Ir 0.00 -3.04 -2.25"}, "saddle of the hop": {"energy_over_the_lowest_site_eV": 0.095, "place": "a bridge", "nearest_neighbours_A": "2 Ir at 2.66, 1 Ir at 3.18", "height_over_the_clean_slab's_outermost_atom_A": 2.29, "most_displaced_atom_of_the_slab": "Ir, by 0.03 Å", "adatom's_Bader_charge_e": 0.28, "adatom's_Hirshfeld_moment_muB": 0.0, "change_in_the_work_function_eV": -0.87, "adatom's_rough_share_of_the_motion_along_the_path": 1.0, "atoms_around_the_adatom_A": "Ag 0.00 0.00 0.00; Ir 0.71 1.14 -2.30; Ir -0.63 -1.19 -2.30; Ir -1.93 1.12 -2.27; Ir 2.02 -1.16 -2.27; Ir -0.62 3.40 -2.29; Ir -3.25 -1.17 -2.29; Ir 3.34 1.12 -2.29; Ir 0.70 -3.45 -2.29"}, "other site 1": {"energy_over_the_lowest_site_eV": 0.03, "place": "an hcp hollow (above an atom of the second layer)", "nearest_neighbours_A": "2 Ir at 2.73, 1 Ir at 2.74", "height_over_the_clean_slab's_outermost_atom_A": 2.27, "most_displaced_atom_of_the_slab": "Ir, by 0.02 Å", "adatom's_Bader_charge_e": 0.28, "adatom's_Hirshfeld_moment_muB": 0.0, "change_in_the_work_function_eV": -0.86, "atoms_around_the_adatom_A": "Ag 0.00 0.00 0.00; Ir -1.33 0.77 -2.26; Ir 0.00 -1.54 -2.26; Ir 1.33 0.77 -2.26; Ir -2.64 -1.52 -2.27; Ir 0.00 3.04 -2.27; Ir 2.64 -1.52 -2.27"}}, "clean_surface": {"work_function_eV": {"r²SCAN+rVV10": 5.63, "PBEsol": 5.61, "RPBE": 5.35}, "top_layer's_d_band_centre_from_the_Fermi_level_eV": {"r²SCAN+rVV10": {"Ir": -2.58}}}, "free_atom": {"moment_muB": {"r²SCAN+rVV10": 1.0, "PBEsol": 1.0, "RPBE": 1.0}}, "run_times": ["r²SCAN+rVV10 relaxation of a bulk metal in the DFT code (1 atoms): 12 s on 8 vCPUs (AMD EPYC).", "r²SCAN+rVV10 relaxation of a clean slab (64 atoms): 561 s on 16 vCPUs (AMD EPYC).", "search for sites and paths on the learned potential PET-MAD-S v1.6.0 (65 atoms): 180 s on 8 vCPUs (AMD EPYC).", "r²SCAN+rVV10 single points that steer the search in the DFT code, 2 runs (65 atoms): 15 to 20 s each on one H100.", "search for sites and paths on the learned potential PET-OMAD-S v1.0.0, corrected to the DFT points so far, 2 runs (65 atoms): 86 to 146 s each on 8 vCPUs (AMD EPYC, Intel Xeon).", "r²SCAN+rVV10 points that settle a minimum, and its search for lower states, in the DFT code, 2 runs (65 atoms): 43 to 46 s each on one H100.", "r²SCAN+rVV10 points that settle a saddle, and its search for lower states, in the DFT code (65 atoms): 72 s on one H100.", "r²SCAN+rVV10 single point of a clean slab, with the search for lower states, in the DFT code (64 atoms): 1,066 s on 16 vCPUs (Intel Xeon).", "r²SCAN+rVV10 states of a free atom in the DFT code (1 atoms): 38 s on 8 vCPUs (AMD EPYC).", "r²SCAN+rVV10 single points for the adatom's vibrations in the DFT code, 2 runs (65 atoms): 23 to 26 s each on one H100.", "PBEsol relaxation of a bulk metal in the DFT code (1 atoms): 8 s on 8 vCPUs (AMD EPYC).", "PBEsol relaxation of a clean slab, 2 runs (64 atoms): 25 to 259 s each on 16 vCPUs (AMD EPYC, Intel Xeon).", "PBEsol single point of a clean slab, with the search for lower states, in the DFT code (64 atoms): 249 s on 16 vCPUs (Intel Xeon).", "PBEsol states of a free atom in the DFT code (1 atoms): 9 s on 8 vCPUs (AMD EPYC).", "PBEsol points that settle a minimum, and its search for lower states, in the DFT code, 2 runs (65 atoms): 23 to 42 s each on one H100.", "PBEsol points that settle a saddle, and its search for lower states, in the DFT code (65 atoms): 26 s on one H100.", "RPBE relaxation of a bulk metal in the DFT code (1 atoms): 9 s on 8 vCPUs (AMD EPYC).", "RPBE relaxation of a clean slab, 2 runs (64 atoms): 38 to 451 s each on 16 vCPUs (Intel Xeon).", "RPBE single point of a clean slab, with the search for lower states, in the DFT code (64 atoms): 300 s on 16 vCPUs (AMD EPYC).", "RPBE states of a free atom in the DFT code (1 atoms): 10 s on 8 vCPUs (AMD EPYC).", "RPBE points that settle a minimum, and its search for lower states, in the DFT code, 2 runs (65 atoms): 30 s each on one H100.", "RPBE points that settle a saddle, and its search for lower states, in the DFT code (65 atoms): 30 s on one H100."]}